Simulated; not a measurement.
{"formula": "Ag6Au5Zn", "space_group": "Immm", "property": "plasma frequency and Fermi velocity", "method": {"name": "r²SCAN", "program": "The DFT code and BoltzTraP2 26.3.1", "known_error": "In our tests on 28 metals, its plasma frequencies missed the measured ones by 13% in the median and were mostly too high, most of all in the magnets Fe and FeSn, at 1.7 and 2.6 times the measured."}, "notes": ["BoltzTraP2 interpolated the bands from 1272 irreducible k-points. The sums over the Fermi surface are at 300 K, without spin–orbit coupling. The plasma frequency is Drude's, unscreened. All electrons are taken to have one mean free path λ, which isn't calculated. Correlations that make electrons heavier are left out."], "values": {"plasma_frequency_eV": 7.72, "rms_fermi_velocity_1e5_m_per_s": 12.3, "resistivity_times_mean_free_path_1e-16_ohm_m2": 10.5, "lowest_plasma_frequency_eV": 7.32, "highest_plasma_frequency_eV": 8.18, "resistivity_times_mean_free_path_along_best_axis_1e-16_ohm_m2": 9.6, "resistivity_times_mean_free_path_along_worst_axis_1e-16_ohm_m2": 11.5}, "structure": {"cell": {"a": 4.027, "b": 8.385, "c": 12.163}, "sites": [["Ag", "4g", 0, 0.2483, 0], ["Ag", "8l", 0, 0.2497, 0.3338], ["Au", "2b", 0, 0.5, 0.5], ["Au", "4i", 0, 0, 0.1697], ["Au", "4j", 0.5, 0, 0.3432], ["Zn", "2c", 0.5, 0.5, 0]], "relaxed_in": "r²SCAN", "starting_structure": "a calculated one from the Alexandria database"}, "ground_state": {"method": "r²SCAN", "program": "dft", "energy_above_hull_meV_per_atom": 18, "magnetic_order": "none"}, "notes_on_the_results": {"notes": ["The plasma frequency is 8.18 eV along c, 7.65 along a and 7.32 along b, with a root mean square of 7.72. On their own k-mesh, these sums have 0.26 states per eV and atom at the Fermi level.", "The resistivity times λ is 9.60 × 10⁻¹⁶ Ω m² along c, 10.7 along a and 11.5 along b, with a harmonic mean of 10.5."]}, "run_times": {"this_property": ["r²SCAN single point with band energies, 8 runs (12 atoms, 288 k-points): from 12 s (bands at 76 k-points) to 45 s (bands at 457 k-points) on 16 vCPUs (AMD EPYC), summing to 4.0 min.", "BoltzTraP2, band interpolation and Boltzmann transport, 4 runs (12 atoms, 6 bands): from 14 s (76 irreducible k-points) to 20 s (1,272 irreducible k-points) on 4 vCPUs (Intel Xeon), summing to 62 s.", "Together these used 67 vCPU-minutes."]}}